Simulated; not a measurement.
{"material": "WB₂ on Si(001)", "family": "metallic compounds on silicon and germanium", "design": {"semiconductor": "Si", "face": "(001)", "contact": "WB2"}, "name": "WB₂ on Si(001)", "semiconductor": "Si", "semiconductor_face": "(001)", "contact": "WB2", "contact_structure": "relaxed from COD 1510852", "contact_space_group": "P6_3/mmc", "spin": "none, so any magnetic order is left out", "terminating_element": null, "segregated_element": null, "method": "Periodic cells of alternating semiconductor and contact, each with two interfaces and its own orientation of the contact, which takes the strain. The learned potential PET-MAD chose each cell's endings and arrangement. Our DFT code then relaxed all but the semiconductor's middle in r²SCAN (PAW, 480 eV). A barrier joins r²SCAN's Fermi level to the bulk's HSE06 band edges through the electrostatic potential in that middle, with spin–orbit coupling in the valence edge. It and the interface energy are means of the cell's two interfaces. The interface energy is against the bulk semiconductor and the strained contact, whose strain energy is the learned potential's, at the chemical potentials given, which are in the middle of any range that is left free, and against the pure element for any added atoms. That with no reservoir has each cell at the potentials that favour it least, of those that the two crystals allow. A relaxation has settled once its forces are under 0.12 eV/Å and the next step promises under 0.03 eV, or once they are under 0.35 eV/Å and two steps have gained under 0.03 eV.", "check_against_measurements": {"summary": "This method failed its comparison with measurements on such contacts. Against published barriers of 12 compound contacts on Si and Ge, half of them sputtered nitrides and most with one reading, it was 0.30 eV off (root mean square). The difference between two contacts was 0.36 eV off, which is worse than the 0.26 eV of predicting none, and had the right sign in only 7 of 18 pairs that differ by 0.2 eV or more. Three of the nitrides, including the worst miss, had an amorphous layer at the interface, which the calculation lacks, but it fails without them too. SiGe and interface energies are unchecked. So these values are this method's, and aren't known to be a real contact's.", "properties": {}}, "notes": ["every interface is clean and at 0 K; the search lets the outer 3 to 4 Å of each crystal mix, which for a reactive metal can take up most or all of the contact, as that may be only 11 Å thick", "the search is short and can miss the lowest arrangement, and the barriers have no image lowering or band bending", "the k-mesh is shifted to leave out the zone's centre, so states at a band's very edge aren't sampled; a negative barrier means that the Fermi level lies in the band, and its size is rough", "VASP supplied the band edges' small steps from the k-mesh to the true extrema, and the spin–orbit shift"], "electron_barrier_eV": 0.65, "hole_barrier_eV": 0.47, "hse06_band_gap_eV": 1.12, "interface_energy_J_per_m2": 1.6, "interface_energy_with_no_reservoir_J_per_m2": 2.1, "values_are": "means over the cells", "cells_without_a_result": 0, "barrier_standard_error_eV": 0.1, "barrier_standard_error_is": "from the 0.14 eV by which such a contact's cells usually scatter", "chemical_potentials_against_the_elements_eV": {"Si": 0.0, "W": -0.5, "B": -0.25}, "cells": [{"contact_face": "(0001)", "contact_strains_percent": [2.2, -1.7], "area_angstrom2": 118.4, "formula": "B210Si144W90", "electron_barrier_eV": 0.65, "hole_barrier_eV": 0.47, "interface_energy_J_per_m2": 1.59, "rough_electron_barriers_at_the_semiconductors_upper_and_lower_faces_from_the_field_in_its_middle_eV": [0.7, 0.59], "k_mesh": [4, 4, 1], "largest_force_eV_per_angstrom": 0.081, "relaxation_settled": true, "thickest_mixed_layer_angstrom": 0.0, "contact_atoms": 300, "contact_atoms_over_3.6_angstrom_from_the_semiconductors": 242, "structure_from_the_learned_potential": {"lattice_angstrom": [[7.693, 7.693, 0.0], [-7.693, 7.693, 0.0], [0.066, -5.596, 47.994]], "species": ["B", "B", "B", "B", "B", "B", "B", "B", "B", "B", "B", "B", "B", "B", "B", "W", "W", "W", "W", "W", "W", "W", "W", "W", "W", "W", "W", "W", "W", "W", "B", "B", "B", "B", "B", "B", "B", "B", "B", "B", "B", "B", "B", "B", "B", "B", "B", "B", "B", "B", "B", "B", "B", "B", "B", "B", "B", "B", "B", "B", "Si", "Si", "Si", "Si", "Si", "Si", "Si", "Si", "Si", "Si", "Si", "Si", "Si", "Si", "Si", "Si", "Si", "Si", "Si", "Si", "Si", "Si", "Si", "Si", "Si", "Si", "Si", "Si", "Si", "Si", "Si", "Si", "Si", "Si", "Si", "Si", "Si", "Si", "Si", "Si", "Si", "Si", "Si", "Si", "Si", "Si", "Si", "Si", "Si", "Si", "Si", "Si", "Si", "Si", "Si", "Si", "Si", "Si", "Si", "Si", "Si", "Si", "Si", "Si", "Si", "Si", "Si", "Si", "Si", "Si", "Si", "Si", "Si", "Si", "Si", "Si", "Si", "Si", "Si", "Si", "Si", "Si", "Si", "Si", "Si", "Si", "Si", "Si", "Si", "Si", "Si", "Si", "Si", "Si", "Si", "Si", "Si", "Si", "Si", "Si", "Si", "Si", "Si", "Si", "Si", "Si", "Si", "Si", "Si", "Si", "Si", "Si", "Si", "Si", "Si", "Si", "Si", "Si", "Si", "Si", "Si", "Si", "Si", "Si", "Si", "Si", "Si", "Si", "Si", "Si", "Si", "Si", "Si", "Si", "Si", "Si", "Si", "Si", "Si", "Si", "Si", "Si", "Si", "Si", "B", "B", "B", "B", "B", "B", "B", "B", "B", "B", "B", "B", "B", "B", "B", "B", "B", "B", "B", "B", "B", "B", "B", "B", "B", "B", "B", "B", "B", "B", "W", "W", "W", "W", "W", "W", "W", "W", "W", "W", "W", "W", "W", "W", "W", "B", "B", "B", "B", "B", "B", "B", "B", "B", "B", "B", "B", "B", "B", "B", "B", "B", "B", "B", "B", "B", "B", "B", "B", "B", "B", "B", "B", "B", "B", "W", "W", "W", "W", "W", "W", "W", "W", "W", "W", "W", "W", "W", "W", "W", "B", "B", "B", "B", "B", "B", "B", "B", "B", "B", "B", "B", "B", "B", "B", "B", "B", "B", "B", "B", "B", "B", "B", "B", "B", "B", "B", "B", "B", "B", "W", "W", "W", "W", "W", "W", "W", "W", "W", "W", "W", "W", "W", "W", "W", "B", "B", "B", "B", "B", "B", "B", "B", "B", "B", "B", "B", "B", "B", "B", "B", "B", "B", "B", "B", "B", "B", "B", "B", "B", "B", "B", "B", "B", "B", "W", "W", "W", "W", "W", "W", "W", "W", "W", "W", "W", "W", "W", "W", "W", "B", "B", "B", "B", "B", "B", "B", "B", "B", "B", "B", "B", "B", "B", "B", "B", "B", "B", "B", "B", "B", "B", "B", "B", "B", "B", "B", "B", "B", "B", "W", "W", "W", "W", "W", "W", "W", "W", "W", "W", "W", "W", "W", "W", "W", "B", "B", "B", "B", "B", "B", "B", "B", "B", "B", "B", "B", "B", "B", "B"], "cartesian_positions_angstrom": [[-4.642, 8.155, -15.328], [4.6, 8.156, -15.327], [1.52, 8.144, -15.324], [-1.561, 8.144, -15.323], [1.525, 3.025, -15.323], [-1.565, 3.024, -15.322], [-1.552, 13.278, -15.316], [3.038, 10.718, -15.317], [1.511, 13.278, -15.315], [-3.08, 10.719, -15.318], [3.055, 5.588, -15.316], [-3.096, 5.589, -15.315], [-0.021, 5.59, -15.311], [-0.02, 0.473, -15.302], [-0.021, 10.707, -15.29], [-3.116, 8.984, -13.767], [3.075, 8.985, -13.766], [4.587, 6.424, -13.765], [-4.628, 6.423, -13.764], [-0.019, 3.852, -13.762], [3.095, 3.854, -13.76], [-3.137, 3.854, -13.76], [-0.02, 8.949, -13.74], [-0.02, 14.138, -13.738], [-1.531, 11.558, -13.738], [-6.172, 8.996, -13.74], [6.132, 8.995, -13.739], [1.488, 11.558, -13.736], [1.513, 6.425, -13.736], [-1.554, 6.424, -13.735], [-1.585, 4.692, -12.194], [1.551, 4.693, -12.192], [-1.556, 9.806, -12.188], [-1.586, 3.014, -12.176], [1.519, 9.807, -12.178], [1.55, 3.013, -12.172], [3.07, 7.295, -12.163], [-3.105, 7.296, -12.165], [-1.554, 13.285, -12.166], [4.591, 8.109, -12.153], [-4.624, 8.11, -12.154], [1.539, 8.103, -12.154], [-6.154, 7.297, -12.156], [-1.573, 8.104, -12.152], [6.12, 7.296, -12.15], [1.513, 13.285, -12.153], [-3.077, 10.665, -12.142], [3.04, 10.668, -12.141], [4.617, 4.736, -12.138], [-4.654, 4.735, -12.133], [-0.017, 5.49, -12.119], [-0.018, 2.22, -12.113], [-0.019, 10.627, -12.095], [3.082, 5.565, -12.09], [-3.117, 5.566, -12.089], [-0.02, 12.457, -12.077], [-4.615, 9.833, -12.065], [4.58, 9.833, -12.067], [-0.016, 0.45, -12.005], [-0.017, 7.267, -11.966], [-0.001, 1.625, -10.217], [-0.002, 6.095, -10.208], [-3.903, 10.349, -10.11], [-3.782, 5.057, -10.111], [3.79, 5.056, -10.112], [3.908, 10.348, -10.11], [0.009, 10.376, -10.032], [0.016, 12.736, -10.02], [-1.96, 9.713, -8.877], [1.969, 9.712, -8.874], [-1.962, 13.377, -8.871], [1.978, 13.378, -8.861], [1.902, 1.921, -8.872], [1.902, 5.775, -8.872], [5.792, 9.615, -8.87], [-1.898, 5.771, -8.868], [-1.95, 7.731, -7.558], [1.955, 7.73, -7.556], [-5.739, 7.666, -7.547], [5.744, 7.663, -7.55], [1.843, 3.848, -7.486], [-1.84, 3.846, -7.482], [-1.954, 11.543, -7.399], [1.962, 11.541, -7.396], [0.001, -0.011, -6.175], [0.003, 3.847, -6.073], [3.911, 11.539, -6.108], [-3.842, 7.695, -6.14], [-3.906, 11.539, -6.112], [3.847, 7.693, -6.14], [0.002, 7.705, -6.18], [0.002, 11.539, -6.088], [0.0, 1.923, -4.76], [0.0, 5.77, -4.76], [-3.846, 5.77, -4.76], [-3.846, 9.616, -4.76], [3.846, 5.77, -4.76], [3.846, 9.616, -4.76], [0.0, 9.616, -4.76], [0.0, 13.462, -4.76], [-5.77, 5.77, -3.4], [1.923, 1.923, -3.4], [-1.923, 1.923, -3.4], [-1.923, 5.77, -3.4], [-1.923, 9.616, -3.4], [5.77, 5.77, -3.4], [1.923, 5.77, -3.4], [1.923, 9.616, -3.4], [-5.77, 7.693, -2.04], [1.923, 3.846, -2.04], [-1.923, 3.846, -2.04], [-1.923, 7.693, -2.04], [-1.923, 11.539, -2.04], [5.77, 7.693, -2.04], [1.923, 7.693, -2.04], [1.923, 11.539, -2.04], [3.846, 11.539, -0.68], [-3.846, 7.693, -0.68], [0.0, 0.0, -0.68], [0.0, 3.846, -0.68], [0.0, 7.693, -0.68], [0.0, 11.539, -0.68], [3.846, 3.846, -0.68], [3.846, 7.693, -0.68], [-3.846, 5.77, 0.68], [-3.846, 9.616, 0.68], [0.0, 1.923, 0.68], [0.0, 5.77, 0.68], [0.0, 9.616, 0.68], [0.0, 13.462, 0.68], [3.846, 5.77, 0.68], [3.846, 9.616, 0.68], [-1.923, 1.923, 2.04], [-1.923, 5.77, 2.04], [1.923, 13.462, 2.04], [-5.77, 9.616, 2.04], [1.923, 5.77, 2.04], [1.923, 9.616, 2.04], [-1.923, 9.616, 2.04], [5.77, 5.77, 2.04], [-1.923, 3.846, 3.4], [-1.923, 7.693, 3.4], [-5.77, 7.693, 3.4], [1.923, 3.846, 3.4], [1.923, 7.693, 3.4], [1.923, 11.539, 3.4], [-1.923, 11.539, 3.4], [5.77, 7.693, 3.4], [0.0, 0.0, 4.76], [0.0, 3.846, 4.76], [-3.846, 3.846, 4.76], [-3.846, 7.693, 4.76], [3.846, 3.846, 4.76], [3.846, 7.693, 4.76], [0.0, 7.693, 4.76], [0.0, 11.539, 4.76], [-0.001, 1.936, 6.127], [0.0, 5.75, 6.121], [-3.85, 5.754, 6.125], [-3.851, 9.631, 6.126], [3.849, 5.753, 6.124], [3.85, 9.632, 6.125], [0.0, 9.634, 6.121], [-0.001, 13.449, 6.127], [-1.924, 9.655, 7.482], [1.923, 9.658, 7.483], [1.923, 5.72, 7.484], [-1.923, 5.723, 7.483], [-1.923, 13.433, 7.494], [-1.922, 1.946, 7.495], [1.921, 13.437, 7.496], [1.92, 1.942, 7.498], [1.924, 7.688, 8.74], [-1.925, 7.688, 8.744], [5.771, 7.688, 8.793], [-5.774, 7.688, 8.805], [1.923, 11.549, 8.937], [-1.926, 11.545, 8.936], [-1.922, 3.833, 8.939], [1.919, 3.828, 8.94], [0.001, 7.684, 10.058], [3.824, 7.687, 10.095], [-3.822, 7.687, 10.106], [7.685, 7.688, 10.16], [-0.002, 11.553, 10.34], [-3.846, 3.844, 10.342], [-3.85, 11.532, 10.343], [-0.002, 3.82, 10.352], [0.006, 9.51, 11.516], [0.008, 5.865, 11.529], [3.794, 9.513, 11.573], [3.791, 5.863, 11.575], [-3.786, 5.862, 11.59], [-3.79, 9.512, 11.59], [-0.01, 13.543, 11.653], [-0.008, 1.824, 11.665], [-5.711, 6.493, 12.816], [-5.708, 8.87, 12.826], [1.88, 8.901, 12.826], [1.882, 6.487, 12.831], [-1.864, 8.897, 12.831], [5.695, 6.488, 12.833], [-1.864, 6.487, 12.834], [5.697, 8.875, 12.836], [1.602, 9.407, 14.795], [-1.488, 9.407, 14.796], [1.604, 5.985, 14.817], [-1.491, 5.984, 14.819], [4.691, 9.411, 14.827], [4.695, 5.977, 14.844], [-4.574, 9.414, 14.851], [-6.109, 6.794, 14.861], [-4.577, 5.972, 14.861], [6.228, 6.801, 14.874], [-6.11, 8.592, 14.878], [6.227, 8.585, 14.887], [-3.043, 8.555, 14.897], [3.132, 3.434, 14.902], [-3.042, 6.832, 14.904], [-3.017, 3.435, 14.902], [0.056, 3.433, 14.903], [0.058, 11.955, 14.904], [3.157, 8.549, 14.904], [-1.482, 11.137, 14.908], [1.595, 11.137, 14.91], [-1.485, 4.247, 14.912], [1.599, 4.247, 14.912], [3.129, 11.948, 14.913], [-3.011, 11.947, 14.912], [3.154, 6.839, 14.912], [0.055, 8.533, 14.933], [0.056, 13.652, 14.952], [0.055, 6.858, 14.952], [0.056, 1.736, 14.986], [0.058, 5.132, 16.485], [0.057, 10.247, 16.492], [3.136, 5.129, 16.495], [3.127, 10.251, 16.501], [-3.017, 5.128, 16.501], [-4.592, 7.692, 16.504], [-3.009, 10.253, 16.506], [4.709, 7.695, 16.507], [-7.63, 7.683, 16.512], [-1.512, 7.702, 16.508], [1.621, 7.702, 16.507], [-1.496, 2.57, 16.522], [-1.484, 12.819, 16.522], [1.608, 2.572, 16.522], [1.6, 12.82, 16.523], [1.596, 5.959, 18.058], [-6.105, 8.52, 18.065], [-1.484, 5.959, 18.06], [6.22, 8.52, 18.068], [4.671, 5.963, 18.07], [-4.558, 5.963, 18.072], [1.593, 11.078, 18.072], [-3.036, 8.524, 18.071], [-1.48, 11.079, 18.073], [3.146, 8.525, 18.072], [0.055, 8.524, 18.071], [3.14, 3.4, 18.077], [-3.03, 3.398, 18.078], [0.055, 3.404, 18.078], [0.056, 13.654, 18.085], [0.056, 5.126, 18.713], [-1.483, 2.557, 18.728], [4.678, 7.683, 18.721], [3.132, 5.123, 18.718], [-1.488, 7.684, 18.717], [-3.02, 5.122, 18.72], [3.132, 10.246, 18.721], [1.598, 7.684, 18.717], [-3.021, 10.247, 18.722], [-4.566, 7.684, 18.72], [1.596, 12.81, 18.727], [0.056, 10.244, 18.716], [1.595, 2.558, 18.728], [-7.636, 7.683, 18.726], [-1.484, 12.811, 18.728], [1.594, 5.962, 20.289], [0.056, 3.401, 20.294], [6.213, 8.526, 20.298], [4.671, 5.962, 20.296], [0.056, 8.525, 20.291], [-1.482, 5.962, 20.29], [-3.023, 3.399, 20.295], [3.136, 8.526, 20.294], [-1.482, 11.088, 20.296], [-3.024, 8.526, 20.295], [-4.559, 5.962, 20.297], [1.594, 11.087, 20.296], [3.134, 3.4, 20.295], [-6.1, 8.526, 20.297], [0.056, 13.654, 20.301], [0.056, 5.102, 21.883], [-1.483, 2.538, 21.885], [4.672, 7.665, 21.885], [3.133, 5.101, 21.884], [-1.483, 7.664, 21.882], [-3.021, 5.101, 21.884], [3.133, 10.228, 21.885], [1.594, 7.664, 21.882], [-3.021, 10.229, 21.884], [-4.56, 7.665, 21.885], [1.595, 12.792, 21.886], [0.056, 10.227, 21.884], [1.594, 2.538, 21.884], [-7.637, 7.666, 21.887], [-1.483, 12.793, 21.886], [0.056, 6.817, 21.881], [-1.483, 4.254, 21.883], [4.672, 9.381, 21.884], [3.133, 6.816, 21.883], [-1.483, 9.379, 21.883], [-3.021, 6.816, 21.883], [3.133, 11.945, 21.884], [1.594, 9.379, 21.883], [-3.021, 11.945, 21.884], [-4.56, 9.381, 21.884], [-6.098, 6.816, 21.885], [0.056, 11.943, 21.885], [1.595, 4.254, 21.883], [0.056, 1.69, 21.884], [6.21, 6.816, 21.885], [1.591, 5.963, 23.478], [0.053, 3.4, 23.479], [6.207, 8.528, 23.479], [4.668, 5.963, 23.479], [0.053, 8.527, 23.479], [-1.486, 5.963, 23.478], [-3.025, 3.399, 23.479], [3.13, 8.527, 23.479], [-1.486, 11.091, 23.479], [-3.024, 8.527, 23.479], [-4.563, 5.963, 23.479], [1.591, 11.091, 23.479], [3.13, 3.399, 23.479], [-6.101, 8.528, 23.479], [0.053, 13.655, 23.48], [0.052, 5.121, 25.049], [-1.487, 2.557, 25.049], [4.667, 7.685, 25.048], [3.129, 5.121, 25.049], [-1.487, 7.685, 25.049], [-3.025, 5.121, 25.048], [3.129, 10.249, 25.048], [1.59, 7.685, 25.049], [-3.025, 10.249, 25.048], [-4.564, 7.685, 25.048], [1.59, 12.814, 25.049], [0.052, 10.249, 25.049], [1.59, 2.557, 25.049], [-7.641, 7.685, 25.049], [-1.487, 12.814, 25.049], [1.59, 5.961, 25.701], [0.051, 3.397, 25.701], [6.205, 8.525, 25.701], [4.666, 5.961, 25.701], [0.051, 8.525, 25.701], [-1.488, 5.961, 25.701], [-3.026, 3.397, 25.701], [3.128, 8.525, 25.701], [-1.488, 11.09, 25.701], [-3.026, 8.525, 25.701], [-4.564, 5.961, 25.701], [1.59, 11.09, 25.701], [3.128, 3.397, 25.701], [-6.103, 8.525, 25.701], [0.051, 13.654, 25.701], [0.051, 5.122, 27.273], [-1.487, 2.558, 27.272], [4.667, 7.686, 27.271], [3.128, 5.122, 27.272], [-1.487, 7.686, 27.272], [-3.025, 5.122, 27.272], [3.128, 10.251, 27.271], [1.589, 7.686, 27.272], [-3.026, 10.251, 27.271], [-4.564, 7.686, 27.271], [1.59, 12.815, 27.272], [0.051, 10.25, 27.272], [1.59, 2.558, 27.272], [-7.642, 7.686, 27.272], [-1.488, 12.815, 27.272], [0.051, 6.831, 28.868], [-1.486, 4.267, 28.867], [4.666, 9.396, 28.866], [3.126, 6.832, 28.867], [-1.487, 9.396, 28.867], [-3.024, 6.832, 28.866], [3.129, 11.961, 28.866], [1.588, 9.396, 28.868], [-3.027, 11.961, 28.866], [-4.565, 9.396, 28.865], [-6.103, 6.832, 28.866], [0.051, 11.96, 28.867], [1.588, 4.267, 28.867], [0.051, 1.702, 28.866], [6.205, 6.832, 28.866], [1.588, 5.984, 28.868], [0.051, 3.419, 28.867], [6.205, 8.548, 28.866], [4.665, 5.984, 28.866], [0.051, 8.548, 28.868], [-1.486, 5.984, 28.867], [-3.025, 3.42, 28.865], [3.127, 8.548, 28.866], [-1.488, 11.113, 28.866], [-3.025, 8.548, 28.866], [-4.563, 5.984, 28.865], [1.589, 11.113, 28.866], [3.127, 3.42, 28.865], [-6.103, 8.548, 28.865], [0.051, 13.677, 28.866], [0.048, 5.12, 30.462], [-1.489, 2.555, 30.456], [4.664, 7.686, 30.454], [3.119, 5.123, 30.455], [-1.486, 7.685, 30.458], [-3.023, 5.123, 30.454], [3.123, 10.251, 30.452], [1.583, 7.685, 30.459], [-3.027, 10.252, 30.452], [-4.568, 7.686, 30.453], [1.588, 12.815, 30.454], [0.048, 10.253, 30.46], [1.586, 2.555, 30.456], [-7.645, 7.686, 30.457], [-1.492, 12.815, 30.455], [1.574, 5.958, 32.038], [0.046, 3.389, 32.034], [6.201, 8.521, 32.032], [4.654, 5.962, 32.025], [0.046, 8.529, 32.039], [-1.483, 5.958, 32.037], [-3.029, 3.396, 32.021], [3.122, 8.523, 32.024], [-1.491, 11.092, 32.031], [-3.03, 8.523, 32.023], [-4.562, 5.962, 32.024], [1.583, 11.092, 32.03], [3.121, 3.396, 32.021], [-6.109, 8.521, 32.032], [0.046, 13.654, 32.024]]}, "structure_relaxed_in_r2scan": {"lattice_angstrom": [[7.693, 7.693, 0.0], [-7.693, 7.693, 0.0], [0.068, -5.582, 47.957]], "species": ["B", "B", "B", "B", "B", "B", "B", "B", "B", "B", "B", "B", "B", "B", "B", "W", "W", "W", "W", "W", "W", "W", "W", "W", "W", "W", "W", "W", "W", "W", "B", "B", "B", "B", "B", "B", "B", "B", "B", "B", "B", "B", "B", "B", "B", "B", "B", "B", "B", "B", "B", "B", "B", "B", "B", "B", "B", "B", "B", "B", "Si", "Si", "Si", "Si", "Si", "Si", "Si", "Si", "Si", "Si", "Si", "Si", "Si", "Si", "Si", "Si", "Si", "Si", "Si", "Si", "Si", "Si", "Si", "Si", "Si", "Si", "Si", "Si", "Si", "Si", "Si", "Si", "Si", "Si", "Si", "Si", "Si", "Si", "Si", "Si", "Si", "Si", "Si", "Si", "Si", "Si", "Si", "Si", "Si", "Si", "Si", "Si", "Si", "Si", "Si", "Si", "Si", "Si", "Si", "Si", "Si", "Si", "Si", "Si", "Si", "Si", "Si", "Si", "Si", "Si", "Si", "Si", "Si", "Si", "Si", "Si", "Si", "Si", "Si", "Si", "Si", "Si", "Si", "Si", "Si", "Si", "Si", "Si", "Si", "Si", "Si", "Si", "Si", "Si", "Si", "Si", "Si", "Si", "Si", "Si", "Si", "Si", "Si", "Si", "Si", "Si", "Si", "Si", "Si", "Si", "Si", "Si", "Si", "Si", "Si", "Si", "Si", "Si", "Si", "Si", "Si", "Si", "Si", "Si", "Si", "Si", "Si", "Si", "Si", "Si", "Si", "Si", "Si", "Si", "Si", "Si", "Si", "Si", "Si", "Si", "Si", "Si", "Si", "Si", "B", "B", "B", "B", "B", "B", "B", "B", "B", "B", "B", "B", "B", "B", "B", "B", "B", "B", "B", "B", "B", "B", "B", "B", "B", "B", "B", "B", "B", "B", "W", "W", "W", "W", "W", "W", "W", "W", "W", "W", "W", "W", "W", "W", "W", "B", "B", "B", "B", "B", "B", "B", "B", "B", "B", "B", "B", "B", "B", "B", "B", "B", "B", "B", "B", "B", "B", "B", "B", "B", "B", "B", "B", "B", "B", "W", "W", "W", "W", "W", "W", "W", "W", "W", "W", "W", "W", "W", "W", "W", "B", "B", "B", "B", "B", "B", "B", "B", "B", "B", "B", "B", "B", "B", "B", "B", "B", "B", "B", "B", "B", "B", "B", "B", "B", "B", "B", "B", "B", "B", "W", "W", "W", "W", "W", "W", "W", "W", "W", "W", "W", "W", "W", "W", "W", "B", "B", "B", "B", "B", "B", "B", "B", "B", "B", "B", "B", "B", "B", "B", "B", "B", "B", "B", "B", "B", "B", "B", "B", "B", "B", "B", "B", "B", "B", "W", "W", "W", "W", "W", "W", "W", "W", "W", "W", "W", "W", "W", "W", "W", "B", "B", "B", "B", "B", "B", "B", "B", "B", "B", "B", "B", "B", "B", "B", "B", "B", "B", "B", "B", "B", "B", "B", "B", "B", "B", "B", "B", "B", "B", "W", "W", "W", "W", "W", "W", "W", "W", "W", "W", "W", "W", "W", "W", "W", "B", "B", "B", "B", "B", "B", "B", "B", "B", "B", "B", "B", "B", "B", "B"], "cartesian_positions_angstrom": [[-4.633, 8.142, -15.301], [4.6, 8.142, -15.301], [1.525, 8.134, -15.293], [-1.558, 8.134, -15.292], [1.528, 3.013, -15.296], [-1.561, 3.013, -15.296], [-1.551, 13.27, -15.288], [3.055, 10.702, -15.292], [1.518, 13.27, -15.288], [-3.087, 10.702, -15.291], [3.066, 5.576, -15.29], [-3.099, 5.576, -15.29], [-0.016, 5.581, -15.284], [-0.016, 0.46, -15.276], [-0.016, 10.697, -15.273], [-3.117, 8.97, -13.746], [3.085, 8.97, -13.746], [4.584, 6.42, -13.744], [-4.617, 6.42, -13.744], [-0.015, 3.841, -13.74], [3.1, 3.842, -13.736], [-3.133, 3.842, -13.736], [-0.016, 8.939, -13.707], [-0.016, 14.121, -13.709], [-1.528, 11.542, -13.718], [-6.164, 8.985, -13.718], [6.132, 8.984, -13.717], [1.494, 11.541, -13.72], [1.528, 6.422, -13.706], [-1.561, 6.423, -13.705], [-1.574, 4.682, -12.191], [1.542, 4.682, -12.189], [-1.558, 9.798, -12.183], [-1.574, 3.006, -12.17], [1.527, 9.798, -12.182], [1.542, 3.006, -12.167], [3.076, 7.283, -12.131], [-3.109, 7.284, -12.13], [-1.556, 13.268, -12.166], [4.594, 8.103, -12.132], [-4.626, 8.104, -12.134], [1.547, 8.108, -12.143], [-6.149, 7.273, -12.159], [-1.579, 8.108, -12.141], [6.118, 7.273, -12.158], [1.524, 13.267, -12.162], [-3.082, 10.661, -12.144], [3.049, 10.663, -12.146], [4.623, 4.713, -12.17], [-4.656, 4.712, -12.172], [-0.016, 5.5, -12.128], [-0.016, 2.198, -12.14], [-0.016, 10.626, -12.089], [3.088, 5.553, -12.078], [-3.12, 5.553, -12.079], [-0.016, 12.438, -12.086], [-4.618, 9.824, -12.081], [4.586, 9.824, -12.082], [-0.015, 0.43, -12.001], [-0.015, 7.273, -11.97], [-0.006, 1.61, -10.221], [-0.006, 6.075, -10.208], [-3.902, 10.365, -10.098], [-3.755, 5.08, -10.098], [3.753, 5.08, -10.097], [3.898, 10.364, -10.099], [-0.004, 10.372, -10.013], [-0.001, 12.749, -10.005], [-1.968, 9.724, -8.868], [1.964, 9.723, -8.871], [-1.98, 13.384, -8.875], [1.979, 13.384, -8.877], [1.905, 1.915, -8.883], [1.888, 5.791, -8.856], [5.782, 9.609, -8.879], [-1.894, 5.79, -8.852], [-1.948, 7.744, -7.543], [1.945, 7.744, -7.544], [-5.741, 7.664, -7.549], [5.739, 7.663, -7.548], [1.826, 3.847, -7.488], [-1.828, 3.847, -7.485], [-1.955, 11.553, -7.39], [1.954, 11.552, -7.392], [-0.0, -0.01, -6.176], [-0.0, 3.843, -6.063], [3.908, 11.54, -6.115], [-3.847, 7.695, -6.136], [-3.91, 11.54, -6.116], [3.844, 7.695, -6.137], [-0.0, 7.71, -6.171], [0.0, 11.544, -6.084], [0.0, 1.923, -4.76], [0.0, 5.77, -4.76], [-3.846, 5.77, -4.76], [-3.846, 9.616, -4.76], [3.846, 5.77, -4.76], [3.846, 9.616, -4.76], [0.0, 9.616, -4.76], [0.0, 13.462, -4.76], [-5.77, 5.77, -3.4], [1.923, 1.923, -3.4], [-1.923, 1.923, -3.4], [-1.923, 5.77, -3.4], [-1.923, 9.616, -3.4], [5.77, 5.77, -3.4], [1.923, 5.77, -3.4], [1.923, 9.616, -3.4], [-5.77, 7.693, -2.04], [1.923, 3.846, -2.04], [-1.923, 3.846, -2.04], [-1.923, 7.693, -2.04], [-1.923, 11.539, -2.04], [5.77, 7.693, -2.04], [1.923, 7.693, -2.04], [1.923, 11.539, -2.04], [3.846, 11.539, -0.68], [-3.846, 7.693, -0.68], [0.0, 0.0, -0.68], [0.0, 3.846, -0.68], [0.0, 7.693, -0.68], [0.0, 11.539, -0.68], [3.846, 3.846, -0.68], [3.846, 7.693, -0.68], [-3.846, 5.77, 0.68], [-3.846, 9.616, 0.68], [0.0, 1.923, 0.68], [0.0, 5.77, 0.68], [0.0, 9.616, 0.68], [0.0, 13.462, 0.68], [3.846, 5.77, 0.68], [3.846, 9.616, 0.68], [-1.923, 1.923, 2.04], [-1.923, 5.77, 2.04], [1.923, 13.462, 2.04], [-5.77, 9.616, 2.04], [1.923, 5.77, 2.04], [1.923, 9.616, 2.04], [-1.923, 9.616, 2.04], [5.77, 5.77, 2.04], [-1.923, 3.846, 3.4], [-1.923, 7.693, 3.4], [-5.77, 7.693, 3.4], [1.923, 3.846, 3.4], [1.923, 7.693, 3.4], [1.923, 11.539, 3.4], [-1.923, 11.539, 3.4], [5.77, 7.693, 3.4], [0.0, 0.0, 4.76], [0.0, 3.846, 4.76], [-3.846, 3.846, 4.76], [-3.846, 7.693, 4.76], [3.846, 3.846, 4.76], [3.846, 7.693, 4.76], [0.0, 7.693, 4.76], [0.0, 11.539, 4.76], [-0.001, 1.934, 6.128], [-0.001, 5.751, 6.126], [-3.849, 5.752, 6.125], [-3.851, 9.63, 6.125], [3.846, 5.752, 6.124], [3.849, 9.631, 6.125], [-0.001, 9.633, 6.126], [-0.001, 13.446, 6.128], [-1.927, 9.654, 7.487], [1.924, 9.657, 7.487], [1.923, 5.718, 7.489], [-1.926, 5.72, 7.489], [-1.928, 13.425, 7.492], [-1.925, 1.939, 7.494], [1.924, 13.428, 7.494], [1.922, 1.935, 7.495], [1.919, 7.689, 8.749], [-1.924, 7.688, 8.753], [5.763, 7.678, 8.793], [-5.769, 7.677, 8.802], [1.925, 11.545, 8.938], [-1.93, 11.54, 8.936], [-1.925, 3.825, 8.931], [1.92, 3.819, 8.932], [-0.001, 7.686, 10.075], [3.821, 7.682, 10.107], [-3.824, 7.68, 10.116], [7.684, 7.662, 10.138], [-0.005, 11.55, 10.334], [-3.841, 3.835, 10.343], [-3.857, 11.519, 10.342], [-0.003, 3.8, 10.331], [-0.001, 9.527, 11.545], [0.003, 5.832, 11.526], [3.804, 9.514, 11.6], [3.777, 5.842, 11.586], [-3.783, 5.844, 11.605], [-3.81, 9.51, 11.613], [-0.015, 13.528, 11.658], [-0.013, 1.798, 11.631], [-5.712, 6.467, 12.812], [-5.747, 8.853, 12.812], [1.878, 8.888, 12.824], [1.855, 6.469, 12.822], [-1.876, 8.882, 12.83], [5.683, 6.463, 12.828], [-1.844, 6.467, 12.828], [5.723, 8.853, 12.825], [1.597, 9.412, 14.827], [-1.483, 9.413, 14.83], [1.605, 5.997, 14.832], [-1.494, 5.996, 14.835], [4.679, 9.425, 14.867], [4.699, 5.986, 14.857], [-4.563, 9.43, 14.894], [-6.112, 6.815, 14.9], [-4.582, 5.982, 14.874], [6.229, 6.82, 14.914], [-6.103, 8.601, 14.889], [6.219, 8.596, 14.897], [-3.029, 8.565, 14.92], [3.134, 3.437, 14.906], [-3.043, 6.847, 14.951], [-3.018, 3.436, 14.906], [0.057, 3.44, 14.906], [0.058, 11.967, 14.924], [3.145, 8.56, 14.927], [-1.484, 11.137, 14.905], [1.597, 11.138, 14.905], [-1.49, 4.258, 14.894], [1.602, 4.258, 14.891], [3.123, 11.963, 14.916], [-3.007, 11.961, 14.914], [3.156, 6.852, 14.959], [0.055, 8.548, 14.958], [0.058, 13.666, 14.968], [0.054, 6.861, 14.988], [0.057, 1.753, 14.982], [0.056, 5.125, 16.48], [0.058, 10.255, 16.497], [3.134, 5.124, 16.489], [3.121, 10.257, 16.504], [-3.02, 5.123, 16.494], [-4.595, 7.703, 16.498], [-3.005, 10.259, 16.506], [4.712, 7.705, 16.501], [-7.632, 7.697, 16.5], [-1.516, 7.708, 16.503], [1.623, 7.709, 16.502], [-1.502, 2.579, 16.511], [-1.486, 12.816, 16.513], [1.612, 2.582, 16.51], [1.598, 12.817, 16.513], [1.598, 5.964, 18.052], [-6.098, 8.532, 18.056], [-1.487, 5.964, 18.053], [6.211, 8.533, 18.058], [4.676, 5.968, 18.061], [-4.563, 5.968, 18.062], [1.596, 11.088, 18.068], [-3.026, 8.531, 18.068], [-1.482, 11.089, 18.068], [3.138, 8.531, 18.068], [0.056, 8.53, 18.071], [3.139, 3.406, 18.07], [-3.026, 3.405, 18.07], [0.055, 3.408, 18.068], [0.056, 13.662, 18.069], [0.056, 5.132, 18.682], [-1.486, 2.566, 18.702], [4.678, 7.691, 18.695], [3.13, 5.13, 18.691], [-1.487, 7.687, 18.7], [-3.018, 5.128, 18.694], [3.128, 10.256, 18.698], [1.598, 7.687, 18.7], [-3.016, 10.257, 18.7], [-4.566, 7.691, 18.693], [1.597, 12.816, 18.705], [0.057, 10.254, 18.693], [1.598, 2.566, 18.702], [-7.636, 7.697, 18.694], [-1.486, 12.816, 18.705], [1.593, 5.965, 20.29], [0.055, 3.402, 20.292], [6.21, 8.534, 20.296], [4.667, 5.964, 20.293], [0.055, 8.526, 20.291], [-1.482, 5.965, 20.29], [-3.023, 3.401, 20.293], [3.135, 8.528, 20.293], [-1.483, 11.092, 20.296], [-3.025, 8.529, 20.293], [-4.557, 5.964, 20.293], [1.594, 11.092, 20.296], [3.134, 3.401, 20.292], [-6.099, 8.533, 20.296], [0.055, 13.658, 20.294], [0.055, 5.101, 21.872], [-1.484, 2.539, 21.875], [4.669, 7.666, 21.873], [3.132, 5.101, 21.874], [-1.484, 7.665, 21.873], [-3.022, 5.101, 21.874], [3.13, 10.231, 21.875], [1.593, 7.665, 21.873], [-3.021, 10.231, 21.875], [-4.56, 7.666, 21.873], [1.593, 12.796, 21.874], [0.055, 10.23, 21.874], [1.594, 2.539, 21.874], [-7.638, 7.666, 21.87], [-1.484, 12.795, 21.874], [0.055, 6.812, 21.88], [-1.484, 4.248, 21.88], [4.67, 9.378, 21.882], [3.131, 6.813, 21.88], [-1.484, 9.377, 21.881], [-3.022, 6.813, 21.879], [3.131, 11.943, 21.88], [1.594, 9.377, 21.88], [-3.022, 11.943, 21.881], [-4.561, 9.379, 21.882], [-6.099, 6.814, 21.879], [0.055, 11.943, 21.879], [1.593, 4.248, 21.878], [0.055, 1.686, 21.883], [6.208, 6.814, 21.879], [1.589, 5.961, 23.476], [0.054, 3.399, 23.475], [6.209, 8.525, 23.475], [4.667, 5.962, 23.473], [0.054, 8.527, 23.476], [-1.481, 5.962, 23.476], [-3.027, 3.398, 23.474], [3.132, 8.526, 23.475], [-1.482, 11.091, 23.477], [-3.024, 8.526, 23.475], [-4.559, 5.962, 23.473], [1.59, 11.092, 23.477], [3.134, 3.397, 23.474], [-6.101, 8.526, 23.474], [0.054, 13.658, 23.475], [0.054, 5.127, 25.046], [-1.486, 2.561, 25.046], [4.669, 7.689, 25.048], [3.129, 5.126, 25.046], [-1.484, 7.69, 25.047], [-3.022, 5.126, 25.046], [3.13, 10.255, 25.047], [1.591, 7.689, 25.047], [-3.023, 10.255, 25.047], [-4.562, 7.689, 25.048], [1.591, 12.818, 25.048], [0.054, 10.255, 25.047], [1.593, 2.561, 25.046], [-7.64, 7.691, 25.049], [-1.484, 12.818, 25.048], [1.592, 5.96, 25.687], [0.053, 3.397, 25.689], [6.208, 8.524, 25.689], [4.668, 5.96, 25.688], [0.053, 8.526, 25.69], [-1.485, 5.96, 25.687], [-3.025, 3.397, 25.688], [3.131, 8.525, 25.688], [-1.484, 11.089, 25.688], [-3.024, 8.525, 25.688], [-4.562, 5.96, 25.688], [1.591, 11.088, 25.688], [3.132, 3.397, 25.688], [-6.101, 8.524, 25.689], [0.053, 13.654, 25.69], [0.052, 5.122, 27.262], [-1.49, 2.561, 27.26], [4.67, 7.688, 27.258], [3.128, 5.126, 27.258], [-1.488, 7.689, 27.263], [-3.023, 5.126, 27.259], [3.128, 10.253, 27.258], [1.593, 7.689, 27.263], [-3.022, 10.253, 27.258], [-4.565, 7.688, 27.258], [1.593, 12.818, 27.26], [0.052, 10.251, 27.26], [1.596, 2.561, 27.26], [-7.64, 7.689, 27.258], [-1.488, 12.818, 27.261], [0.052, 6.837, 28.856], [-1.485, 4.273, 28.85], [4.668, 9.403, 28.853], [3.129, 6.839, 28.855], [-1.485, 9.402, 28.855], [-3.025, 6.839, 28.855], [3.13, 11.967, 28.853], [1.589, 9.402, 28.855], [-3.026, 11.967, 28.853], [-4.564, 9.402, 28.852], [-6.103, 6.839, 28.851], [0.052, 11.967, 28.853], [1.589, 4.273, 28.85], [0.052, 1.71, 28.855], [6.207, 6.839, 28.851], [1.59, 5.987, 28.864], [0.052, 3.42, 28.861], [6.207, 8.552, 28.862], [4.668, 5.987, 28.86], [0.052, 8.549, 28.862], [-1.485, 5.987, 28.865], [-3.025, 3.422, 28.859], [3.128, 8.55, 28.86], [-1.486, 11.115, 28.86], [-3.024, 8.55, 28.86], [-4.563, 5.986, 28.86], [1.59, 11.115, 28.86], [3.13, 3.422, 28.859], [-6.103, 8.552, 28.861], [0.052, 13.679, 28.86], [0.052, 5.116, 30.44], [-1.489, 2.562, 30.443], [4.67, 7.689, 30.439], [3.126, 5.123, 30.437], [-1.487, 7.692, 30.445], [-3.022, 5.123, 30.437], [3.127, 10.254, 30.438], [1.591, 7.692, 30.444], [-3.022, 10.254, 30.438], [-4.566, 7.689, 30.439], [1.592, 12.82, 30.44], [0.052, 10.253, 30.442], [1.593, 2.562, 30.443], [-7.641, 7.688, 30.444], [-1.488, 12.82, 30.441], [1.582, 5.958, 32.043], [0.052, 3.391, 32.042], [6.208, 8.523, 32.044], [4.66, 5.965, 32.028], [0.052, 8.533, 32.042], [-1.478, 5.958, 32.044], [-3.027, 3.398, 32.024], [3.13, 8.527, 32.024], [-1.482, 11.091, 32.039], [-3.027, 8.527, 32.024], [-4.557, 5.964, 32.028], [1.585, 11.091, 32.039], [3.131, 3.398, 32.024], [-6.104, 8.523, 32.044], [0.052, 13.658, 32.023]]}}, {"contact_face": "(0001)", "contact_strains_percent": [4.3, 0.4], "area_angstrom2": 74.0, "formula": "B90Si80W36", "electron_barrier_eV": 0.65, "hole_barrier_eV": 0.47, "interface_energy_J_per_m2": 1.61, "k_mesh": [6, 2, 1], "largest_force_eV_per_angstrom": 0.073, "relaxation_settled": true, "thickest_mixed_layer_angstrom": 0.0, "contact_atoms": 126, "contact_atoms_over_3.6_angstrom_from_the_semiconductors": 90, "structure_from_the_learned_potential": {"lattice_angstrom": [[3.846, 3.846, 0.0], [-11.539, 7.693, 0.0], [-3.43, 1.488, 38.124]], "species": ["B", "B", "B", "B", "B", "B", "B", "B", "B", "W", "W", "W", "W", "W", "W", "W", "W", "W", "B", "B", "B", "B", "B", "B", "B", "B", "B", "B", "B", "B", "B", "B", "B", "B", "B", "B", "Si", "Si", "Si", "Si", "Si", "Si", "Si", "Si", "Si", "Si", "Si", "Si", "Si", "Si", "Si", "Si", "Si", "Si", "Si", "Si", "Si", "Si", "Si", "Si", "Si", "Si", "Si", "Si", "Si", "Si", "Si", "Si", "Si", "Si", "Si", "Si", "Si", "Si", "Si", "Si", "Si", "Si", "Si", "Si", "Si", "Si", "Si", "Si", "Si", "Si", "Si", "Si", "Si", "Si", "Si", "Si", "Si", "Si", "Si", "Si", "Si", "Si", "Si", "Si", "Si", "Si", "Si", "Si", "Si", "Si", "Si", "Si", "Si", "Si", "Si", "Si", "Si", "Si", "Si", "Si", "B", "B", "B", "B", "B", "B", "B", "B", "B", "B", "B", "B", "B", "B", "B", "B", "B", "B", "W", "W", "W", "W", "W", "W", "W", "W", "W", "B", "B", "B", "B", "B", "B", "B", "B", "B", "B", "B", "B", "B", "B", "B", "B", "B", "B", "W", "W", "W", "W", "W", "W", "W", "W", "W", "B", "B", "B", "B", "B", "B", "B", "B", "B", "B", "B", "B", "B", "B", "B", "B", "B", "B", "W", "W", "W", "W", "W", "W", "W", "W", "W", "B", "B", "B", "B", "B", "B", "B", "B", "B"], "cartesian_positions_angstrom": [[2.004, 3.23, -15.294], [-2.273, 7.5, -15.3], [-5.279, 6.646, -15.295], [-3.137, 4.507, -15.295], [-10.394, 7.928, -15.282], [-0.997, 2.364, -15.289], [-0.149, 5.363, -15.287], [-8.269, 5.791, -15.277], [-7.415, 8.782, -15.266], [-4.836, 4.951, -13.751], [-3.987, 7.91, -13.744], [0.27, 3.635, -13.743], [-2.732, 2.768, -13.74], [-9.124, 9.226, -13.723], [-0.545, 0.655, -13.724], [-1.874, 5.786, -13.73], [-6.156, 10.05, -13.712], [-7.019, 7.045, -13.714], [-5.698, 8.316, -12.215], [-1.451, 4.065, -12.212], [1.561, 4.911, -12.203], [-8.725, 7.492, -12.187], [-4.435, 3.249, -12.199], [1.965, 3.238, -12.18], [-2.281, 7.495, -12.181], [-3.145, 4.465, -12.172], [-10.395, 7.92, -12.154], [-5.283, 6.637, -12.162], [-6.566, 5.338, -12.133], [-1.001, 2.362, -12.126], [-0.159, 5.367, -12.11], [-3.57, 6.183, -12.101], [-8.275, 5.763, -12.079], [0.705, 1.939, -12.07], [-7.427, 8.739, -12.063], [-7.85, 10.52, -12.043], [-7.675, 9.626, -10.208], [-0.037, 2.577, -10.139], [-7.659, 5.148, -10.13], [-3.829, 6.554, -10.12], [-0.018, 5.021, -10.109], [1.914, 1.931, -8.886], [-5.74, 5.803, -8.873], [-1.945, 1.895, -8.87], [-1.925, 5.776, -8.874], [-5.75, 9.612, -8.862], [-5.686, 3.859, -7.51], [-9.614, 7.701, -7.517], [-2.002, 3.844, -7.511], [1.977, 3.838, -7.482], [-5.815, 7.7, -7.475], [3.874, 3.844, -6.114], [-3.827, 7.694, -6.161], [-7.717, 7.696, -6.113], [-0.012, 3.845, -6.164], [-3.844, 3.847, -6.083], [0.0, 1.923, -4.76], [-7.693, 5.77, -4.76], [-7.693, 9.616, -4.76], [0.0, 5.77, -4.76], [-3.846, 5.77, -4.76], [-5.77, 9.616, -3.4], [-1.923, 5.77, -3.4], [-5.77, 5.77, -3.4], [1.923, 1.923, -3.4], [-1.923, 1.923, -3.4], [-9.616, 7.693, -2.04], [-1.923, 7.693, -2.04], [-5.77, 7.693, -2.04], [1.923, 3.846, -2.04], [-1.923, 3.846, -2.04], [-3.846, 7.693, -0.68], [0.0, 3.846, -0.68], [-3.846, 3.846, -0.68], [-7.693, 7.693, -0.68], [3.846, 3.846, -0.68], [-7.693, 5.77, 0.68], [0.0, 5.77, 0.68], [-3.846, 5.77, 0.68], [-7.693, 9.616, 0.68], [0.0, 1.923, 0.68], [-1.923, 5.77, 2.04], [1.923, 1.923, 2.04], [-1.923, 1.923, 2.04], [-5.77, 5.77, 2.04], [-5.77, 9.616, 2.04], [-1.923, 7.693, 3.4], [1.923, 3.846, 3.4], [-1.923, 3.846, 3.4], [-5.77, 7.693, 3.4], [-9.616, 7.693, 3.4], [0.0, 3.846, 4.76], [-7.693, 7.693, 4.76], [3.846, 3.846, 4.76], [-3.846, 3.846, 4.76], [-3.846, 7.693, 4.76], [0.016, 5.77, 6.16], [-7.709, 9.614, 6.164], [-0.001, 1.923, 6.081], [-3.878, 5.772, 6.113], [-7.671, 5.766, 6.114], [-1.975, 5.768, 7.47], [-5.721, 9.603, 7.484], [-1.844, 1.931, 7.508], [-5.775, 5.768, 7.519], [1.84, 1.917, 7.509], [-5.755, 3.829, 8.859], [-9.644, 7.661, 8.868], [1.916, 3.848, 8.871], [-1.899, 3.874, 8.871], [-5.787, 7.693, 8.885], [-7.718, 10.786, 10.107], [0.013, 4.62, 10.118], [-3.817, 3.215, 10.128], [-7.738, 8.34, 10.137], [-3.835, 7.687, 10.206], [-4.012, 8.588, 12.038], [-3.588, 6.806, 12.061], [-6.996, 7.7, 12.068], [-4.439, 3.831, 12.075], [0.268, 4.249, 12.098], [-7.86, 11.127, 12.107], [-8.704, 8.121, 12.124], [-2.727, 3.407, 12.129], [-1.448, 4.704, 12.16], [-6.558, 5.988, 12.154], [0.692, 2.531, 12.169], [-2.29, 1.716, 12.177], [-5.736, 8.998, 12.177], [-0.599, 1.317, 12.192], [-4.889, 5.558, 12.186], [-9.986, 6.825, 12.203], [-9.155, 9.825, 12.21], [-1.861, 6.382, 12.213], [-3.178, 5.116, 13.713], [-6.163, 4.274, 13.712], [1.966, 3.858, 13.728], [-8.244, 6.418, 13.723], [-5.283, 7.297, 13.722], [-10.431, 8.532, 13.738], [-7.43, 9.398, 13.74], [-0.146, 5.98, 13.741], [-0.997, 3.022, 13.75], [-3.575, 6.853, 15.263], [-4.43, 3.861, 15.274], [-7.849, 11.126, 15.282], [-8.697, 8.128, 15.285], [-6.554, 5.999, 15.278], [0.703, 2.578, 15.291], [-1.439, 4.717, 15.292], [-2.28, 1.724, 15.296], [-5.696, 8.993, 15.29], [-7.424, 9.408, 15.938], [-8.274, 6.416, 15.931], [1.978, 3.853, 15.939], [-10.419, 8.55, 15.939], [-0.161, 5.991, 15.939], [-1.014, 3.0, 15.946], [-6.144, 4.28, 15.922], [-3.159, 5.136, 15.924], [-5.285, 7.273, 15.928], [-8.701, 8.133, 17.509], [-5.706, 8.99, 17.506], [0.703, 2.579, 17.514], [-7.847, 11.126, 17.511], [-1.438, 4.718, 17.509], [-2.288, 1.724, 17.514], [-3.572, 6.852, 17.499], [-4.429, 3.862, 17.503], [-6.561, 5.997, 17.502], [-9.123, 9.85, 19.064], [-9.978, 6.858, 19.061], [0.28, 4.294, 19.064], [-0.575, 1.303, 19.066], [-1.857, 6.431, 19.058], [-2.712, 3.44, 19.062], [-3.992, 8.567, 19.055], [-4.848, 5.576, 19.056], [-6.986, 7.713, 19.058], [-7.415, 9.422, 19.061], [-8.268, 6.43, 19.058], [1.988, 3.866, 19.067], [-10.407, 8.567, 19.065], [-0.149, 6.004, 19.062], [-1.003, 3.012, 19.066], [-6.132, 4.292, 19.055], [-3.141, 5.148, 19.058], [-5.276, 7.284, 19.055], [-8.704, 8.137, 20.613], [-5.708, 8.989, 20.609], [0.701, 2.579, 20.623], [-7.849, 11.128, 20.619], [-1.433, 4.717, 20.615], [-2.288, 1.724, 20.62], [-3.573, 6.852, 20.61], [-4.426, 3.86, 20.612], [-6.562, 5.998, 20.608], [-7.428, 9.41, 22.18], [-8.281, 6.419, 22.175], [1.973, 3.853, 22.198], [-10.426, 8.556, 22.197], [-0.156, 5.989, 22.19], [-1.014, 3.0, 22.192], [-6.146, 4.277, 22.181], [-3.152, 5.135, 22.181], [-5.29, 7.272, 22.181]]}, "structure_relaxed_in_r2scan": {"lattice_angstrom": [[3.846, 3.846, 0.0], [-11.539, 7.693, 0.0], [-3.447, 1.487, 38.1]], "species": ["B", "B", "B", "B", "B", "B", "B", "B", "B", "W", "W", "W", "W", "W", "W", "W", "W", "W", "B", "B", "B", "B", "B", "B", "B", "B", "B", "B", "B", "B", "B", "B", "B", "B", "B", "B", "Si", "Si", "Si", "Si", "Si", "Si", "Si", "Si", "Si", "Si", "Si", "Si", "Si", "Si", "Si", "Si", "Si", "Si", "Si", "Si", "Si", "Si", "Si", "Si", "Si", "Si", "Si", "Si", "Si", "Si", "Si", "Si", "Si", "Si", "Si", "Si", "Si", "Si", "Si", "Si", "Si", "Si", "Si", "Si", "Si", "Si", "Si", "Si", "Si", "Si", "Si", "Si", "Si", "Si", "Si", "Si", "Si", "Si", "Si", "Si", "Si", "Si", "Si", "Si", "Si", "Si", "Si", "Si", "Si", "Si", "Si", "Si", "Si", "Si", "Si", "Si", "Si", "Si", "Si", "Si", "B", "B", "B", "B", "B", "B", "B", "B", "B", "B", "B", "B", "B", "B", "B", "B", "B", "B", "W", "W", "W", "W", "W", "W", "W", "W", "W", "B", "B", "B", "B", "B", "B", "B", "B", "B", "B", "B", "B", "B", "B", "B", "B", "B", "B", "W", "W", "W", "W", "W", "W", "W", "W", "W", "B", "B", "B", "B", "B", "B", "B", "B", "B", "B", "B", "B", "B", "B", "B", "B", "B", "B", "W", "W", "W", "W", "W", "W", "W", "W", "W", "B", "B", "B", "B", "B", "B", "B", "B", "B"], "cartesian_positions_angstrom": [[2.019, 3.227, -15.264], [-2.257, 7.499, -15.279], [-5.253, 6.646, -15.269], [-3.117, 4.508, -15.274], [-10.375, 7.926, -15.255], [-0.976, 2.369, -15.266], [-0.121, 5.366, -15.264], [-8.242, 5.794, -15.251], [-7.392, 8.79, -15.238], [-4.805, 4.937, -13.734], [-3.956, 7.91, -13.718], [0.293, 3.634, -13.716], [-2.715, 2.778, -13.714], [-9.096, 9.218, -13.692], [-0.518, 0.652, -13.693], [-1.842, 5.792, -13.706], [-6.129, 10.058, -13.675], [-6.993, 7.037, -13.686], [-5.678, 8.307, -12.214], [-1.433, 4.064, -12.212], [1.576, 4.909, -12.217], [-8.697, 7.486, -12.16], [-4.41, 3.238, -12.167], [1.985, 3.238, -12.175], [-2.258, 7.489, -12.183], [-3.131, 4.467, -12.161], [-10.38, 7.919, -12.141], [-5.254, 6.625, -12.17], [-6.531, 5.326, -12.167], [-0.982, 2.368, -12.119], [-0.136, 5.357, -12.11], [-3.552, 6.182, -12.116], [-8.245, 5.753, -12.06], [0.72, 1.942, -12.078], [-7.404, 8.728, -12.058], [-7.835, 10.522, -12.044], [-7.686, 9.597, -10.207], [-0.048, 2.587, -10.105], [-7.728, 5.159, -10.088], [-3.853, 6.559, -10.099], [-0.037, 5.034, -10.084], [1.896, 1.922, -8.892], [-5.765, 5.792, -8.89], [-1.964, 1.918, -8.867], [-1.946, 5.781, -8.877], [-5.784, 9.61, -8.833], [-5.694, 3.86, -7.504], [-9.629, 7.704, -7.504], [-2.024, 3.853, -7.497], [1.973, 3.845, -7.491], [-5.839, 7.684, -7.469], [3.859, 3.844, -6.108], [-3.838, 7.693, -6.167], [-7.728, 7.696, -6.102], [-0.02, 3.846, -6.172], [-3.858, 3.848, -6.069], [0.0, 1.923, -4.76], [-7.693, 5.77, -4.76], [-7.693, 9.616, -4.76], [0.0, 5.77, -4.76], [-3.846, 5.77, -4.76], [-5.77, 9.616, -3.4], [-1.923, 5.77, -3.4], [-5.77, 5.77, -3.4], [1.923, 1.923, -3.4], [-1.923, 1.923, -3.4], [-9.616, 7.693, -2.04], [-1.923, 7.693, -2.04], [-5.77, 7.693, -2.04], [1.923, 3.846, -2.04], [-1.923, 3.846, -2.04], [-3.846, 7.693, -0.68], [0.0, 3.846, -0.68], [-3.846, 3.846, -0.68], [-7.693, 7.693, -0.68], [3.846, 3.846, -0.68], [-7.693, 5.77, 0.68], [0.0, 5.77, 0.68], [-3.846, 5.77, 0.68], [-7.693, 9.616, 0.68], [0.0, 1.923, 0.68], [-1.923, 5.77, 2.04], [1.923, 1.923, 2.04], [-1.923, 1.923, 2.04], [-5.77, 5.77, 2.04], [-5.77, 9.616, 2.04], [-1.923, 7.693, 3.4], [1.923, 3.846, 3.4], [-1.923, 3.846, 3.4], [-5.77, 7.693, 3.4], [-9.616, 7.693, 3.4], [0.0, 3.846, 4.76], [-7.693, 7.693, 4.76], [3.846, 3.846, 4.76], [-3.846, 3.846, 4.76], [-3.846, 7.693, 4.76], [0.008, 5.769, 6.169], [-7.716, 9.615, 6.172], [-0.013, 1.925, 6.07], [-3.884, 5.772, 6.103], [-7.682, 5.767, 6.108], [-1.997, 5.756, 7.47], [-5.723, 9.611, 7.491], [-1.849, 1.933, 7.506], [-5.786, 5.774, 7.506], [1.82, 1.925, 7.499], [-5.791, 3.835, 8.838], [-9.662, 7.682, 8.871], [1.895, 3.852, 8.879], [-1.926, 3.865, 8.891], [-5.802, 7.687, 8.889], [-7.736, 10.796, 10.09], [-0.014, 4.629, 10.099], [-3.888, 3.229, 10.092], [-7.744, 8.349, 10.108], [-3.849, 7.674, 10.21], [-4.01, 8.591, 12.049], [-3.577, 6.798, 12.064], [-6.993, 7.702, 12.073], [-4.418, 3.821, 12.066], [0.273, 4.251, 12.115], [-7.848, 11.119, 12.116], [-8.696, 8.129, 12.129], [-2.705, 3.394, 12.166], [-1.429, 4.694, 12.177], [-6.555, 5.987, 12.146], [0.696, 2.538, 12.168], [-2.277, 1.713, 12.187], [-5.728, 9.0, 12.181], [-0.583, 1.306, 12.176], [-4.871, 5.554, 12.17], [-9.984, 6.825, 12.225], [-9.145, 9.827, 12.218], [-1.854, 6.375, 12.219], [-3.167, 5.103, 13.692], [-6.151, 4.278, 13.678], [1.979, 3.859, 13.711], [-8.228, 6.416, 13.699], [-5.275, 7.288, 13.698], [-10.428, 8.543, 13.717], [-7.418, 9.393, 13.721], [-0.129, 5.979, 13.722], [-0.978, 3.007, 13.739], [-3.569, 6.857, 15.244], [-4.418, 3.861, 15.256], [-7.836, 11.127, 15.269], [-8.69, 8.131, 15.273], [-6.551, 5.995, 15.26], [0.709, 2.579, 15.28], [-1.429, 4.714, 15.276], [-2.279, 1.722, 15.284], [-5.694, 8.987, 15.269], [-7.413, 9.41, 15.915], [-8.265, 6.417, 15.9], [1.99, 3.852, 15.914], [-10.405, 8.554, 15.915], [-0.148, 5.992, 15.916], [-1.003, 2.998, 15.924], [-6.133, 4.279, 15.888], [-3.146, 5.136, 15.898], [-5.273, 7.273, 15.894], [-8.693, 8.134, 17.489], [-5.692, 8.995, 17.484], [0.715, 2.582, 17.499], [-7.836, 11.13, 17.49], [-1.426, 4.72, 17.491], [-2.272, 1.722, 17.5], [-3.559, 6.854, 17.475], [-4.422, 3.861, 17.481], [-6.548, 5.992, 17.481], [-9.111, 9.851, 19.057], [-9.968, 6.859, 19.057], [0.292, 4.296, 19.06], [-0.564, 1.303, 19.064], [-1.847, 6.432, 19.049], [-2.702, 3.44, 19.055], [-3.982, 8.568, 19.044], [-4.837, 5.574, 19.047], [-6.974, 7.713, 19.047], [-7.401, 9.422, 19.051], [-8.254, 6.43, 19.05], [2.003, 3.865, 19.062], [-10.394, 8.569, 19.058], [-0.135, 6.003, 19.056], [-0.991, 3.011, 19.064], [-6.118, 4.292, 19.046], [-3.129, 5.148, 19.049], [-5.263, 7.282, 19.042], [-8.696, 8.141, 20.618], [-5.693, 8.986, 20.607], [0.712, 2.579, 20.631], [-7.838, 11.128, 20.626], [-1.426, 4.719, 20.62], [-2.272, 1.72, 20.628], [-3.564, 6.854, 20.613], [-4.42, 3.862, 20.616], [-6.548, 5.996, 20.61], [-7.418, 9.41, 22.188], [-8.274, 6.417, 22.183], [1.983, 3.852, 22.218], [-10.416, 8.557, 22.21], [-0.149, 5.989, 22.205], [-1.004, 2.998, 22.213], [-6.137, 4.277, 22.194], [-3.145, 5.135, 22.189], [-5.28, 7.27, 22.193]]}}], "notes_on_the_results": {"notes": ["the search could add or remove atoms at the chemical potentials given, as if from a reservoir, and the interface energy includes what that gained; had the two crystals been their only source, with pure elements left over, the same cells would give 2.10 J/m², or less if those elements reacted in turn"]}, "run_times": ["structure search with the learned potential PET-MAD, 3 runs (206 to 444 atoms): 1,721 to 2,455 s each on 16 vCPUs (AMD EPYC, Intel Xeon).", "r²SCAN relaxation in our DFT code (444 atoms): 428 s on 60 vCPUs (AMD EPYC).", "r²SCAN single point in our DFT code (444 atoms): 1,925 s on 60 vCPUs (AMD EPYC).", "r²SCAN relaxation in our DFT code (206 atoms): 160 s on 16 vCPUs (AMD EPYC).", "r²SCAN single point in our DFT code (206 atoms): 147 s on 16 vCPUs (AMD EPYC)."]}